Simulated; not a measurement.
{"subject": "Diffusion of one Ag adatom on Ni(111) under 3% of biaxial compression", "series": ["Adatoms on Ni(111) under 3% of biaxial compression, in which the adatom changes", "Ag adatoms on Ni(111), under strain, in which the biaxial strain changes"], "substrate": "The cell has Ni₆₄ and one adatom, in 9.75 × 9.75 Å at 60°, and is 22.0 Å high. It was cut from the fcc crystal (a = 3.554 Å in RPBE), with close-packed rows along x, and its lowest 32 atoms are held. In RPBE the slab's moments of over 0.3 μB are all parallel. The clean slab was relaxed in each semilocal method, also from one random shake, which found nothing lower by over 0.02 eV. No other reconstruction was tried, whatever the real face does.", "method": {"RPBE": "Plane-wave PAW in the DFT code, with a cutoff of 420 eV (the middle of a smooth one), 3 × 3 k-points centred on Γ, Gaussian smearing of 0.15 eV extrapolated to zero, and a dipole correction. Spin is collinear, with a free moment. Each site and saddle is converged to 0.03 eV/Å on DFT's own forces, and each saddle's DFT curvature along its path is negative or nearly zero, unless a doubt says otherwise. Forces had an SCF tolerance of 1e-6 eV an atom, which is looser than the default. Each energy had the default, and the program's search for lower electronic states. In a magnetic slab that search keeps the order of the slab's moments.", "r²SCAN+rVV10": "Converged in the same way at its own lattice constant (-2.5%), with a cutoff of 510 eV. Its points began at RPBE's, and it had no search of its own for other sites or paths.", "search": "The learned potential PET-OMat-S v1.0.0, corrected to this case's 10 RPBE points, proposed the structures. From 6 unlike places it found 2 sites and traced 1 path between sites, and 4 exchanges with one surface atom, of which DFT followed the lowest if it came within about 0.6 eV of the hops. Every energy here is DFT's, but which sites a saddle joins, and the stability of each point in other directions, rest on that corrected potential. An exchange that DFT didn't follow can still end far below the adatom's lowest site.", "left_out": "The energies have no zero-point or thermal part, and no spin–orbit coupling. The cell is neutral, and the surface has no defects but those named."}, "known_errors": ["No measurement on a strained, capped, alloyed or partly covered metal was compared. Against 87 measured barriers on flat faces, mostly of metals, r²SCAN+rVV10's median error is 26% (0.08 eV), more often too high than too low, which misses our mark of 20%. Between cases that share an adatom or a substrate and differ by over 0.1 eV, it has the right order in 169 of 186 pairs, with a mean error of 47% of the mean difference. The measurements have errors too, and those of different laboratories sometimes differ severalfold. On the 67 that all three have, the median errors are 25% in r²SCAN+rVV10, 26% in PBEsol and 19% in RPBE.", "Against 26 measured adsorption energies of metal atoms, nearly all on metals, r²SCAN+rVV10's median error is 26% (0.53 eV; always guessing the measured median gives 15%), and it binds too strongly in 21. That misses our mark of 10%.", "A harder search from other starts, begun on another potential, was made for 24 random cases of this sort. It changed none of 31 barriers by over 0.03 eV, and 2 more had a value in only one of the searches. Rearranged structures are only met by chance, and it met one over 0.1 eV below the usual search's lowest in 1 of those cases. In one its lowest site was 1.6 eV (20%) higher.", "In 15 random cases on flat metals, two more layers with a finer k-mesh and more vacuum changed barriers by a mean of 0.01 eV (2% of their mean size) and at most 0.03 eV, and adsorption energies by a mean of 0.04 eV (1% or less of their mean size) and at most 0.14 eV. In 1 case the larger cell gave no barrier. In one more the two cells' lowest sites were unlike structures, 2.8 eV apart.", "In 11 random cases on flat metals, a wider cell changed barriers by a mean of 0.01 eV (3% of their mean size) and at most 0.07 eV, and adsorption energies by a mean of 0.04 eV (1% of their mean size) and at most 0.11 eV. In one more the two cells' lowest sites were unlike structures, 1.1 eV apart."], "meanings": "An adsorption energy is from the clean slab and the free atom, and is negative where the atom binds. A barrier for hopping is the highest saddle on the lowest route that was found from the adatom's lowest site to a copy of it, less that site's energy. A structure counts as rearranged, and not as a site, if an atom of the slab has left its place, or if the adatom lies over 2 Å below where it would touch the slab from above (by covalent radii).", "energies_eV": {"barrier for hopping, in the easiest direction": {"RPBE": 0.032, "r²SCAN+rVV10": 0.042}, "adsorption energy": {"RPBE": -1.964, "r²SCAN+rVV10": -2.773}}, "rates_per_second": {"about": "At 25, 100, 250 and 400 °C, for crossing one copy of that saddle from the site that its barrier counts from, by transition-state theory with no tunnelling or recrossing. Every method takes RPBE's prefactors, which treat the adatom alone, on a held slab, as a quantum harmonic oscillator. The prefactors haven't been checked against measurements, and an error of 0.1 eV in a barrier changes a rate 49-fold at 25 °C and 5.6-fold at 400 °C.", "hopping, in the easiest direction": {"prefactor": "9.9e11, 9.9e11, 9.9e11, 9.9e11 (from vibrations of 1.3, 1.3 and 3.8 THz at the site, and 1.7 and 3.8 THz across the saddle)", "RPBE": "2.8e11, 3.6e11, 4.8e11, 5.7e11", "r²SCAN+rVV10": "1.9e11, 2.7e11, 3.9e11, 4.8e11"}}, "routes_in_RPBE": {"barrier for hopping, in the easiest direction": "Routes of this height span the whole plane. On the corrected potential one of them has 2 moves, of 1.4 and 1.4 Å, and advances by (-2.4, 0.0) Å."}, "sites_and_saddles_in_RPBE": {"lowest site": {"place": "an fcc hollow (above no atom of the second layer)", "nearest_neighbours_A": "1 Ni at 2.62, 2 Ni at 2.63", "height_over_the_clean_slab's_outermost_atom_A": 2.2, "most_displaced_atom_of_the_slab": "Ni, by 0.02 Å", "adatom's_Bader_charge_e": 0.09, "adatom's_Hirshfeld_moment_muB_along_the_top_layer's": 0.0, "change_in_the_work_function_eV": -0.65, "atoms_around_the_adatom_A": "Ag 0.00 0.00 0.00; Ni -1.23 -0.71 -2.20; Ni 0.00 1.43 -2.20; Ni 1.24 -0.71 -2.20; Ni 0.00 -2.81 -2.18; Ni -2.43 1.41 -2.18; Ni 2.44 1.41 -2.18"}, "saddle of the hop": {"energy_over_the_lowest_site_eV": 0.032, "place": "a bridge", "nearest_neighbours_A": "2 Ni at 2.57, 1 Ni at 2.99, 1 Ni at 3.02", "height_over_the_clean_slab's_outermost_atom_A": 2.2, "most_displaced_atom_of_the_slab": "Ni, by 0.05 Å", "adatom's_Bader_charge_e": 0.09, "adatom's_Hirshfeld_moment_muB_along_the_top_layer's": 0.0, "change_in_the_work_function_eV": -0.65, "adatom's_rough_share_of_the_motion_along_the_path": 0.99, "atoms_around_the_adatom_A": "Ag 0.00 0.00 0.00; Ni -0.61 -1.09 -2.25; Ni 0.64 1.07 -2.25; Ni -1.80 1.04 -2.15; Ni 1.84 -1.06 -2.15; Ni -0.59 3.16 -2.20; Ni -3.04 -1.07 -2.20; Ni 3.07 1.05 -2.20; Ni 0.63 -3.18 -2.20"}, "other site 1": {"energy_over_the_lowest_site_eV": 0.007, "place": "an hcp hollow (above an atom of the second layer)", "nearest_neighbours_A": "3 Ni at 2.63", "height_over_the_clean_slab's_outermost_atom_A": 2.21, "most_displaced_atom_of_the_slab": "Ni, by 0.02 Å", "adatom's_Bader_charge_e": 0.09, "adatom's_Hirshfeld_moment_muB_along_the_top_layer's": 0.0, "change_in_the_work_function_eV": -0.65, "atoms_around_the_adatom_A": "Ag 0.00 0.00 0.00; Ni 0.00 -1.42 -2.21; Ni -1.23 0.72 -2.21; Ni 1.23 0.72 -2.21; Ni 2.44 -1.40 -2.19; Ni -2.44 -1.40 -2.19; Ni 0.00 2.82 -2.19"}}, "clean_surface": {"work_function_eV": {"RPBE": 4.99, "r²SCAN+rVV10": 5.09}, "top_layer's_d_band_centre_from_the_Fermi_level_eV": {"RPBE": {"Ni": -1.49}}, "largest_Hirshfeld_moment_of_an_atom_muB": {"RPBE": 0.68, "r²SCAN+rVV10": 0.79}}, "free_atom": {"moment_muB": {"RPBE": 1.0, "r²SCAN+rVV10": 1.0}}, "run_times": ["r²SCAN+rVV10 relaxation of a bulk metal in the DFT code (1 atoms): 9 s on 8 vCPUs (AMD EPYC).", "r²SCAN+rVV10 relaxation of a clean slab (64 atoms): 324 s on 16 vCPUs (AMD EPYC).", "RPBE relaxation of a bulk metal in the DFT code (1 atoms): 8 s on 8 vCPUs (AMD EPYC).", "RPBE relaxation of a clean slab, 2 runs (64 atoms): 49 to 892 s each on 16 vCPUs (Intel Xeon 6975P-C).", "search for sites and paths on the learned potential PET-OMat-S v1.0.0 (65 atoms): 81 s on 8 vCPUs (Intel Xeon).", "RPBE single points that steer the search in the DFT code, 3 runs (65 atoms): 13 to 15 s each on one H100.", "search for sites and paths on the learned potential PET-OMat-S v1.0.0, corrected to the DFT points so far, 2 runs (65 atoms): 111 to 147 s each on 8 vCPUs (AMD EPYC, Intel Xeon).", "RPBE points that settle a minimum, and its search for lower states, in the DFT code, 2 runs (65 atoms): 26 to 31 s each on one H100.", "RPBE points that settle a saddle, and its search for lower states, in the DFT code (65 atoms): 30 s on one H100.", "RPBE single point of a clean slab, with the search for lower states, in the DFT code (64 atoms): 245 s on 16 vCPUs (AMD EPYC 9755).", "RPBE states of a free atom in the DFT code (1 atoms): 10 s on 8 vCPUs (AMD EPYC).", "RPBE single points for the adatom's vibrations in the DFT code, 2 runs (65 atoms): 24 to 27 s each on one H100.", "r²SCAN+rVV10 single point of a clean slab, with the search for lower states, in the DFT code (64 atoms): 583 s on 16 vCPUs (AMD EPYC 9755).", "r²SCAN+rVV10 states of a free atom in the DFT code (1 atoms): 31 s on 8 vCPUs (AMD EPYC).", "r²SCAN+rVV10 points that settle a minimum, and its search for lower states, in the DFT code, 2 runs (65 atoms): 33 s each on one H100.", "r²SCAN+rVV10 points that settle a saddle, and its search for lower states, in the DFT code (65 atoms): 51 s on one H100."]}